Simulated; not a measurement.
{"formula": "FeNi14Ru", "space_group": "Amm2", "property": "Mössbauer parameters", "of": {"nucleus": "99Ru"}, "method": {"name": "r²SCAN", "program": "dft", "known_error": "In our tests its isomer shifts missed 11 measured ones by 0.06 mm/s on average, of a range of 1.9."}, "notes": ["The parameters are for atoms at rest. Velocities are for the γ ray of 89.4 keV. The coupling is eQVzz, for the excited level's tabulated quadrupole moment Q of +231 mb (Stone, IAEA, INDC(NDS)-0833, 2021).", "The hyperfine field rests on the calculated magnetic order, leaves out its orbital and dipolar parts, which can be as large, and isn't given as a value. In our tests on two oxides, with parallel spins, it was 0.9 and 2.9 times the measured one.", "The isomer shift is against Ru metal, from the density at the nucleus by a straight line that is fitted to the measured shifts of 11 sites. Four of those are complex ions, which we calculated in salts of our own choice. We haven't compared this nucleus's calculated couplings with measured ones.", "The gradients are those of the magnetic state, whose order, uneven filling of the orbitals or slight distortion can give a site a gradient or an asymmetry that the structure's symmetry forbids.", "The remaining notes are on the crystal's structure and ground state.", "r²SCAN puts the magnetic metals Cr, Fe and Co too low in energy beside many of their compounds, so one that has been made can seem unstable, most of all where that element is among its competing phases.", "r²SCAN can give a metal moments that are too large, or that the real one lacks, and can choose the wrong order."], "caution": "Some of these results are doubtful; see the notes after them.", "structure": {"cell": {"a": 8.127, "b": 4.974, "c": 8.624}, "sites": [["Fe", "2a", 0, 0, 0], ["Ni", "2b", 0.5, 0, 0.1682], ["Ni", "2b", 0.5, 0, 0.6678], ["Ni", "4c", 0.2501, 0, 0.8364], ["Ni", "4c", 0.2528, 0, 0.3346], ["Ni", "4d", 0, 0.2483, 0.2492], ["Ni", "4e", 0.5, 0.2502, 0.9166], ["Ni", "8f", 0.2534, 0.2477, 0.0857], ["Ru", "2a", 0, 0, 0.4995]], "relaxed_in": "r²SCAN", "starting_structure": "a calculated one from the Alexandria database"}, "values": {"sites": {"Ru": {"isomer_shift_mm_per_s": 0.03, "quadrupole_coupling_mm_per_s": -0.19, "Vzz_1e21_V_per_m2": -2.45, "asymmetry": 0.12, "Vzz_axis": "along b (towards a neighbouring Fe)", "contact_hyperfine_field_T": null}}}, "ground_state": {"method": "r²SCAN", "program": "dft", "energy_above_hull_meV_per_atom": 64, "magnetic_order": "ferromagnetic"}, "notes_on_the_results": {"notes": ["At Ru, a coarser mesh of k-points changes the quadrupole coupling by 0.01 mm/s.", "At Ru the calculation gives a contact hyperfine field of −41.6 T, counted as positive along the crystal's net spin moment.", "By Löwdin's projections, Ru's d orbitals hold 7.53 electrons, and dxy + dx²−y² − (dxz + dyz)/2 − dz² is −0.11, with z along the axis of Vzz. These counts move charge from anions to cations, so they compare only between sites with like neighbours, and to about 0.03 electron. A positive imbalance makes Vzz more positive, but uneven p orbitals, which aren't counted, often outweigh it.", "The remaining notes are on the crystal's structure and ground state.", "The ground state leaves out spin–orbit coupling, which is strong on Ru, and can change or remove the moments, and with them the order and any gap."]}, "run_times": {"this_property": ["r²SCAN single point with electric field gradients, 2 runs (16 atoms, spin-polarised): 7.1 min (480 k-points) and 9.1 min (1,080 k-points) on 16 vCPUs (Intel Xeon).", "r²SCAN single point (16 atoms, 1,296 k-points, spin-polarised): 9.8 min on 16 vCPUs (Intel Xeon).", "Together these used 6.9 vCPU-hours."]}}